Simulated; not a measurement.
{"fragment": "RuH(PF2)(PF3)2", "formula": "RuP3HF8", "face": "Ru(0001)", "about": "Part of a network of reactions for the thermal atomic layer deposition of Ru on itself. The slab was cut from the crystal at rev-vdW-DF2's lattice (a = 2.711, c = 4.276 Å), and is 6.4 Å thick, with its lowest 50% of atoms held. In rev-vdW-DF2's tests of this slab with Cl, CO and an adatom, a finer k-mesh than the energies' moved an energy of adsorption by up to 0.01 eV (0.5%), a wider cell (where the site was the same) by 0.01 eV (0.6%), and more held layers by 0.07 eV (3.3%), where the percentages are of those energies' mean size.", "method": "Plane-wave PAW DFT. rev-vdW-DF2 made the structures and vibrations, from starts that learned potentials proposed, and r²SCAN+rVV10, optB88-vdW and RPBE are single points on those structures. optB88-vdW is close kin to rev-vdW-DF2, so their agreement shows little, and RPBE has no dispersion, so it binds large fragments too weakly. A star marks what is adsorbed. Each fragment is alone in its cell on a clean face, where a film that grows is crowded and rough. Energies are electronic, with no zero-point energy unless they say so. The slab is Ru100, with its lowest 50 atoms held, in a cell of 1.59 nm² by 25 Å, with a dipole correction. Its k-mesh is 2×2 shifted for structures and 3×3 shifted for energies, which are extrapolated from a Gaussian smearing of 0.2 eV. Each energy had a search for lower electronic states. rev-vdW-DF2's also tested for a magnet, and the other methods have spin only where it found one. Free molecules and solids were relaxed in rev-vdW-DF2 too, in cells and meshes of their own, and each method has one cutoff for them and the slab. Atoms count as bonded within 1.22 times the sum of their covalent radii plus 0.1 Å, and hollows of different stacking aren't told apart. Wavenumbers are with the slab held still, so by the reduced mass the stretch of a bond to one of its atoms is too low, by up to about half where that atom is much the lighter.", "search": "The learned potential PET-MAD relaxed 112 starts, which were made by docking it at random sites. It then tried 96 changes to the lowest. Another learned potential relaxed 144 more starts. DFT relaxed 4 of the proposed structures.", "known_errors": ["Against 9 binding energies of H, O and small molecules on Ru, Rh and Ir, derived from measurements, the mean absolute error was 0.33 eV (29% of the mean size) in rev-vdW-DF2, 0.49 (43%) in r²SCAN+rVV10, 0.33 (29%) in optB88-vdW and 0.29 (25%) in RPBE. In rev-vdW-DF2, all of them were too strong. RPBE's error is mostly that of NH₃ and two alkanes, which it binds too weakly or not at all. In rev-vdW-DF2, 7 differences between them of over 0.2 eV (0.61 on average) were 25% off, and 100% had the right sign. So rev-vdW-DF2 missed our pass mark (0.2 eV and 25%, with differences under 50% off and 85% right in sign). Trends between faces are barely tested. No measured case had a halogen, a precursor or a large ligand, or was on Mo or a compound.", "In all 26 whole reactions that were checked against tabulated enthalpies (of metal halides, carbonyls and RuO₄), all four methods put the way from the gaseous precursor to the film too far uphill, by a mean 1.6 to 1.9 eV a molecule (47% to 57% of the mean size). Their spread doesn't show this error, and how it's shared among the steps is unknown.", "A random 75 early fragments were searched again, about three times as hard and from another seed. In rev-vdW-DF2 that found a state over 0.1 eV lower (3% of a mean formation energy) in 6 of them, by at most 0.8 eV. The larger ones among them had had about 50 to 65 starts on PET-MAD, where later ones have 112."], "first_starts_that_became_something_else_on_PET-MAD": {"RuH(PF2)2(PF3)* + F*": 27, "RuH(PF2)2F(PF3)*": 8, "Ru(PF2)2(PF3)* + F* + H*": 4, "RuH(PF2)3F* + F*": 3, "others": 22}, "formation_energy_eV": {"reaction": "Ru(solid) + 8 HF(g) + 3 PH3(g) → RuH(PF2)(PF3)2* + 8 H2(g)", "rev-vdW-DF2": -8.23, "r²SCAN+rVV10": -9.33, "optB88-vdW": -8.61, "RPBE": -5.57, "range": "3.76 eV, 47% of their mean size (1.10 eV without RPBE)", "signs": "agree"}, "in_rev-vdW-DF2": {"bonded": "Ru to 3 Ru; P to 3 Ru; H to 1 Ru", "bonds_to_the_slab_Å": {"Ru1–Ru(s)": [2.65, 2.71, 2.71], "P11–Ru(s)": [2.31, 2.96, 2.96], "H13–Ru(s)": [1.78]}, "own_bonds_Å": {"Ru1–P3": 2.21, "F2–P3": 1.57, "P3–F4": 1.58, "P3–F5": 1.58, "Ru1–P7": 2.21, "F6–P7": 1.58, "P7–F8": 1.57, "P7–F9": 1.58, "Ru1–P11": 2.29, "F10–P11": 1.62, "P11–F12": 1.62, "Ru1–H13": 1.84}, "bader_charge_e": -0.38, "bader_charges_e": {"Ru1": 0.01, "F2": -0.79, "P3": 2.39, "F4": -0.8, "F5": -0.8, "F6": -0.8, "P7": 2.39, "F8": -0.79, "F9": -0.8, "F10": -0.8, "P11": 1.43, "F12": -0.8}, "work_function_eV": {"clean": 5.29, "with_it": 5.7}, "d_band_centre_of_the_bonded_atoms_when_clean_eV": -1.46, "largest_move_of_a_slab_atom_Å": 0.06, "wavenumbers_cm-1": "12 23 25 26 39 45 69 72 77 128 160 167 182 187 190 204 206 261 284 290 341 353 356 363 381 406 424 485 496 719 728 793 812 813 820 824 860 1054 1353", "poses_and_their_eV_above_it_on_the_structures_mesh": [["Ru to 3 Ru; P to 3 Ru; H to 1 Ru", 0.0], ["Ru to 3 Ru; P to 2 Ru; H to 1 Ru", 0.0], ["Ru to 3 Ru; P to 1 Ru; H to 2 Ru", 0.18]], "structure_Å": "Ru1 0.00 0.00 2.16; F2 1.49 -0.10 5.11; P3 1.66 0.25 3.59; F4 2.28 1.69 3.77; F5 3.02 -0.53 3.36; F6 -2.18 1.70 3.90; P7 -1.63 0.24 3.63; F8 -1.45 -0.21 5.12; F9 -3.02 -0.46 3.38; F10 -1.20 -2.91 3.07; P11 -0.01 -2.29 2.18; F12 1.17 -2.92 3.08; H13 -0.01 1.80 1.77; Ru(s) -1.41 -0.85 0.01; Ru(s) 1.41 -0.85 0.01; Ru(s) 0.00 1.56 0.01; Ru(s) 0.00 -3.18 0.05"}, "run_times": ["a search for a fragment's poses with the learned potential PET-MAD (113 atoms): 1,298 s on 16 vCPUs (Intel Xeon).", "relaxations with a learned potential, and not DFT (113 atoms): 39 s on one shared H100.", "rev-vdW-DF2 relaxation of a slab, 5 runs (100 to 113 atoms): 82 to 672 s each on 16 vCPUs (AMD EPYC, Intel Xeon).", "rev-vdW-DF2 single point on a slab, with a search for lower electronic states, 3 runs (100 to 113 atoms): 47 to 2,367 s each on 16 vCPUs (AMD EPYC, Intel Xeon).", "r²SCAN+rVV10 single point on a slab, with a search for lower electronic states, 2 runs (100 to 113 atoms): 266 to 609 s each on 16 vCPUs (AMD EPYC, Intel Xeon).", "optB88-vdW single point on a slab, with a search for lower electronic states, 2 runs (100 to 113 atoms): 78 to 93 s each on 16 vCPUs (AMD EPYC).", "RPBE single point on a slab, with a search for lower electronic states, 2 runs (100 to 113 atoms): 54 to 85 s each on 16 vCPUs (AMD EPYC).", "rev-vdW-DF2 force constants of an adsorbate by finite differences in the DFT code, 3 runs (113 atoms): 862 to 2,023 s each on 16 vCPUs (AMD EPYC, Intel Xeon)."]}